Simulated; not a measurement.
{"step": "O2* → 2 O*", "covered_by": "P*, 6 in the cell, or 6.0 a nm²", "face": "Rh(111)", "about": "Part of a network of reactions for the thermal atomic layer deposition of Rh on itself. The slab was cut from the crystal at rev-vdW-DF2's lattice (a = 3.811 Å), and is 6.6 Å thick, with its lowest 50% of atoms held. In rev-vdW-DF2's tests of this slab with Cl, CO and an adatom, a finer k-mesh than the energies' moved an energy of adsorption by up to 0.01 eV (0.6%), a wider cell (where the site was the same) by 0.04 eV (2.1%), and more held layers by 0.06 eV (3.0%), where the percentages are of those energies' mean size. The clean slab has no moment in rev-vdW-DF2, but r²SCAN+rVV10 has a magnetic state that is 3 meV an atom lower, which isn't used.", "method": "Plane-wave PAW DFT in our DFT code. rev-vdW-DF2 made the structures and vibrations, from starts that learned potentials proposed, and r²SCAN+rVV10, optB88-vdW and RPBE are single points on those structures. optB88-vdW is close kin to rev-vdW-DF2, so their agreement shows little. RPBE has no dispersion, so it binds large fragments too weakly, to the slab and to each other. A star marks what is adsorbed. Energies are electronic, with no zero-point energy unless they say so. PET-MAD ran with D3 dispersion. The slab is Rh64, with its lowest 32 atoms held, in a cell of 1.01 nm² by 22.5 Å, with a dipole correction. Its k-mesh is 2×2 shifted for structures and 3×3 shifted for energies, which are extrapolated from a Gaussian smearing of 0.2 eV. Each energy had a search for lower electronic states. rev-vdW-DF2's also tested for a magnet, and the other methods have spin only where it found one. In a bond or a structure the slab's atoms are marked (s) and the layer's (l), and z is from the slab's highest atom under the layer alone. Atoms count as bonded within 1.22 times the sum of their covalent radii plus 0.1 Å, and hollows of different stacking aren't told apart. Wavenumbers are with the slab held still, so by the reduced mass the stretch of a bond to one of its atoms is too low, by up to about half where that atom is much the lighter. The layer is held still too, so the stretch of a heavy atom's bond to one of its light atoms can be several times too low. The layer serves as the surface. Its atoms stay near their places in the lowest arrangement found in which all touch the slab, and none of the slab's moves by over about 1.8 Å. Each energy is taken against that layer alone. Whatever the equation names is added to the whole layer. Whether such a layer would form, or last at a process's temperature, isn't tested here. Each reactant and product is at its lowest found, in a cell of its own with the whole layer.", "the_layer_alone_in_rev-vdW-DF2": {"copies_by_their_bonds": {"P to 3 Rh": 6}}, "search": "The learned potential PET-MAD began 18 scans and 40 guesses with the bonds half made, and refined the lowest. DFT tried 3 of its lowest paths, and a lower one may exist. Moves between sites are taken to be faster than the step.", "known_errors": ["Against 15 barriers of small molecules on Ru, Rh, Ir and NiAl, derived from measurements (three are those of functionals that match molecular beams, one of them RPBE), the mean absolute error was 0.41 eV (46% of the mean size) in rev-vdW-DF2, 0.50 (55%) in r²SCAN+rVV10, 0.35 (39%) in optB88-vdW and 0.16 (18%) in RPBE. On average rev-vdW-DF2 put the 7 from the gas 0.56 eV (77%) too low, the 5 splittings on the surface 0.29 eV (31%) too low and the 3 recombinations 0.28 eV (22%) too high. In rev-vdW-DF2, 29 differences between them of over 0.2 eV (0.87 on average) were 58% off, and 86% had the right sign. So rev-vdW-DF2 missed our pass mark (0.2 eV and 25%, with differences under 50% off and 85% right in sign). RPBE met it. Trends between faces are barely tested. No measured case had a halogen, a precursor or a large ligand, or was on Mo or a silicide.", "That check is of clean faces. Among spectators only two values were checked, water's binding among O on Ru and CO's barrier to burning among O on Rh (with 0.44 of a layer, against the measured 0.5), and the mean absolute error was 0.18 eV (20% of the mean size) in rev-vdW-DF2, 0.33 (37%) in r²SCAN+rVV10, 0.18 (21%) in optB88-vdW and 0.27 (30%) in RPBE. These are too few for a pass.", "A lower arrangement may exist. A fragment that is no step's reactant has seldom had such a start.", "Of 161 random states and tops on covered faces, a search twice as long from another seed found one lower by over 0.1 eV for 29 (18%), by 1.12 eV at most, and only a higher one for 25. It found one for 1 of the 2 that had none.", "In 14 random cases with no spin in the narrower cells, VASP's r²SCAN+rVV10 gave the saddles' heights over their two ends within 0.008 eV of this program's on average (1.0% of their mean size), and 0.04 eV at worst."], "outcome": "On the lowest proposed path DFT found no saddle, and its start relaxed straight to the products. The top is no stationary point: DFT relaxed it with its reacting coordinates held where PET-MAD's path was highest, and with springs on any other bond within the adsorbate that was about to part.", "top_above_the_free_molecule_eV": {"covered": {"rev-vdW-DF2": -1.17, "r²SCAN+rVV10": -1.09, "optB88-vdW": -1.21, "RPBE": -0.65, "range": "0.56 eV, 54% of their mean size (0.12 eV without RPBE)", "signs": "agree"}, "clean": {"rev-vdW-DF2": -1.61, "r²SCAN+rVV10": -1.56, "optB88-vdW": -1.66, "RPBE": -0.81}}, "top_above_the_products_eV": {"covered": {"rev-vdW-DF2": 3.7, "r²SCAN+rVV10": 3.93, "optB88-vdW": 3.7, "RPBE": 3.82, "range": "0.23 eV, 6% of their mean size (0.23 eV without RPBE)"}, "clean": {"rev-vdW-DF2": 2.81, "r²SCAN+rVV10": 3.08, "optB88-vdW": 2.8, "RPBE": 2.69}}, "rates": {"about": "By transition-state theory, at kT/h over the highest in free energy of the top and the two sides, with no tunnelling, diffusion or count of equivalent paths. Where two fragments meet, a constant is per site, and is to be multiplied by both coverages. The adsorbate's atoms vibrate harmonically on a rigid slab, with imaginary modes and those under 50 cm⁻¹ raised to that, which understates the entropy of what is loosely bound. They leave out the layer's own vibrations and the entropy of its arrangements. The reactants apart have no energy here, so no rise to them is counted.", "°C": [200, 300, 400], "backward": {"rev-vdW-DF2_zero_point_change_to_the_top_eV": -0.05, "rev-vdW-DF2_prefactor_over_the_top_at_300_°C_per_s": "3.7e+13", "log10_rate_constant_per_s": {"rev-vdW-DF2": [-25.3, -18.5, -13.7], "r²SCAN+rVV10": [-27.8, -20.6, -15.5], "optB88-vdW": [-25.4, -18.5, -13.7], "RPBE": [-26.6, -19.5, -14.6], "range": [2.5, 2.1, 1.8], "range_without_RPBE": [2.5, 2.1, 1.8]}}}, "in_rev-vdW-DF2": {"apart": {"O*": "O to 1 P"}, "along_the_path": {"top": {"eV_against_the_top_on_the_structures_mesh": 0.0, "parting_O1–O2_Å": 1.7, "bonded": "O to 1 P (×2)"}, "after": {"eV_against_the_top_on_the_structures_mesh": -2.63, "parting_O1–O2_Å": 2.6, "bonded": "O to 1 P; O to 1 P and 1 Rh"}}, "at_the_top": {"bonds_to_the_slab_Å": {"O1–P(l)": [1.61], "O2–P(l)": [1.6]}, "bader_charge_e": -1.63, "bader_charges_e": {"O1": -0.81, "O2": -0.82}, "work_function_eV": {"the_layer_alone": 5.28, "with_it": 5.76}, "wavenumbers_cm-1": "464i 55i 40 123 658 800", "structure_Å": "O1 0.00 0.00 2.97; O2 -1.42 0.93 2.90; P(l) -0.65 0.47 1.58"}}, "notes": ["O2* has no energy on this layer, as no state was found in which both stay whole."], "run_times": ["a search for a fragment's layers with the learned potential PET-MAD (88 atoms): 3,416 s on 16 vCPUs (AMD EPYC).", "anneals by molecular dynamics, and relaxations with a learned potential, and not DFT (70 atoms): 91 s on one shared H100.", "relaxations with a learned potential, and not DFT (70 atoms): 1 s on one shared H100.", "rev-vdW-DF2 relaxation of a slab in our DFT code, 5 runs (70 atoms): 37 to 57 s each on 16 vCPUs (AMD EPYC).", "rev-vdW-DF2 single point on a slab in our DFT code, with a search for lower electronic states, 3 runs (70 to 72 atoms): 17 to 320 s each on 16 vCPUs (AMD EPYC).", "a search for a fragment's poses with the learned potential PET-MAD (72 atoms): 358 s on 16 vCPUs (AMD EPYC).", "a search for a step's saddles with the learned potential PET-MAD (72 atoms): 980 s on 16 vCPUs (AMD EPYC).", "rev-vdW-DF2 search for a saddle and its ends in our DFT code, with the learned potential PET-MAD choosing the steps (72 atoms): 1,186 s on 16 vCPUs (AMD EPYC).", "r²SCAN+rVV10 single point on a slab in our DFT code, with a search for lower electronic states, 2 runs (70 to 72 atoms): 108 to 458 s each on 16 vCPUs (AMD EPYC, Intel Xeon).", "optB88-vdW single point on a slab in our DFT code, with a search for lower electronic states, 2 runs (70 to 72 atoms): 39 to 106 s each on 16 vCPUs (AMD EPYC, Intel Xeon).", "RPBE single point on a slab in our DFT code, with a search for lower electronic states, 2 runs (70 to 72 atoms): 30 to 32 s each on 16 vCPUs (AMD EPYC).", "rev-vdW-DF2 force constants of an adsorbate by finite differences in our DFT code (72 atoms): 331 s on 16 vCPUs (Intel Xeon)."]}